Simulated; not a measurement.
{"formula": "Hg3BeTe4", "space_group": "P-43m", "property": "infrared spectrum", "method": {"name": "r²SCAN+rVV10, from the harmonic vibrations at Γ and the Born charges, with the response to a field in r²SCAN", "program": "dft", "known_error": "In our tests of r²SCAN on 200 measured infrared and Raman lines of 41 crystals, half of the frequencies were within 1.6% and nine in ten within 7%, soft ones worst, but no intensity was compared with a measurement."}, "notes": ["By symmetry, the optical modes are A1 + E, seen in Raman spectra alone; 4T2, seen in both Raman and infrared spectra; and 2T1, seen in neither.", "Only a few kinds of bond are examined in naming a mode's motion, so it may also stretch others.", "The lines are at their harmonic, transverse frequencies. Stability away from Γ wasn't calculated. Intensities are areas, averaged over directions and for a mole of the formula as it's written. A relative one has the largest as 100, and is null where symmetry forbids the line. Only the main shares of the kinetic energy are given.", "The remaining notes are on the crystal's structure and ground state.", "The ground state's two gaps alone don't show whether spin–orbit coupling has inverted the bands.", "Without spin–orbit coupling, a narrow gap in r²SCAN+rVV10 of a compound of Sb, Te, Hg or Tl can be too wide as well as too narrow.", "With spin–orbit coupling a gap in r²SCAN+rVV10 is usually too narrow, unless the bands are inverted, so it needn't be nearer the real one than the gap without."], "caution": "Some of these results are doubtful; see the notes after them.", "values": {"infrared_active_lines": 4, "strongest_line_cm-1": 398, "its_intensity_km_per_mol": 792, "total_intensity_km_per_mol": 1577, "highest_polar_longitudinal_frequency_cm-1": 404, "lines": [{"frequency_cm-1": 15, "symmetry": "T1", "relative_intensity": null, "raman_active": false, "kinetic_energy": "Hg 75%, Te 25%"}, {"frequency_cm-1": 35, "symmetry": "T2", "relative_intensity": 6, "raman_active": true, "kinetic_energy": "Hg 66%, Te 31%"}, {"frequency_cm-1": 107, "symmetry": "T2", "relative_intensity": 78, "raman_active": true, "kinetic_energy": "Hg 60%, Te 39%", "motion": "stretches Hg–Te"}, {"frequency_cm-1": 124, "symmetry": "T2", "relative_intensity": 15, "raman_active": true, "kinetic_energy": "Te 80%, Hg 19%", "motion": "bends BeTe₄ groups"}, {"frequency_cm-1": 133, "symmetry": "A1", "relative_intensity": null, "raman_active": true, "kinetic_energy": "Te 100%", "motion": "stretches Be–Te symmetrically"}, {"frequency_cm-1": 138, "symmetry": "E", "relative_intensity": null, "raman_active": true, "kinetic_energy": "Te 100%", "motion": "bends BeTe₄ groups"}, {"frequency_cm-1": 141, "symmetry": "T1", "relative_intensity": null, "raman_active": false, "kinetic_energy": "Te 75%, Hg 25%", "motion": "turns BeTe₄ groups"}, {"frequency_cm-1": 398, "symmetry": "T2", "relative_intensity": 100, "raman_active": true, "kinetic_energy": "Be 96%", "motion": "stretches Be–Te antisymmetrically"}]}, "structure": {"cell": {"a": 6.295}, "sites": [["Hg", "3c", 0, 0.5, 0.5], ["Be", "1a", 0, 0, 0], ["Te", "4e", 0.227, 0.227, 0.227]], "relaxed_in": "r²SCAN+rVV10", "starting_structure": "a calculated one, made by putting other elements into a structure from the Materials Project or the Crystallography Open Database and relaxing it with the learned potential PET-OMat"}, "ground_state": {"method": "r²SCAN+rVV10", "program": "dft", "energy_above_hull_meV_per_atom": 28, "magnetic_order": "none"}, "notes_on_the_results": {"notes": ["The Born charges, as means over directions and each element's atoms, are 2.88 for Hg, 1.40 for Be and −2.51 for Te. A flat surface's strongest phonon polariton, at which the permittivity is −1, lies at 403 cm⁻¹.", "The lowest vibration at Γ, at 15 cm⁻¹, is too near zero to tell whether the crystal would distort.", "Spin–orbit coupling may invert the bands, and these values, which leave it out, could then be far off."]}, "run_times": {"this_property": ["r²SCAN+rVV10 finite-difference Γ-point phonons with their ground state (8 atoms, 256 k-points): 53 s on 16 vCPUs (AMD EPYC).", "r²SCAN DFPT permittivity and Born charges with their ground state (8 atoms, 256 k-points, further k-points of its own for the field's response): 38 s on 16 vCPUs (AMD EPYC).", "Together these used 24 vCPU-minutes."]}}